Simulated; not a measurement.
{"formula": "Na2Ti(PO4)2", "space_group": "P-3", "property": "electric field gradients and quadrupole couplings", "method": {"name": "r²SCAN", "program": "dft", "known_error": "In our tests on 74 crystals, 83 quadrupole couplings of various elements lay typically 10% from the measured ones, and within 25% four times in five, though small ones can be far off."}, "notes": ["The gradients are for atoms at rest. Vzz is the tensor's principal value of largest size. A coupling is the size of eQVzz/h, for the isotope's tabulated quadrupole moment Q (Stone, IAEA, INDC(NDS)-0833, 2021). A site's number counts its element's sites in the structure's order.", "The remaining notes are on the crystal's structure and ground state.", "In a wide-gap oxide of Ti, V, Nb, Ta, Mo or W, the gap in r²SCAN is typically 0 to 15% below the measured edge of absorption, by our tests."], "structure": {"cell": {"a": 4.867, "c": 8.249}, "sites": [["Na", "2d", "1/3", "2/3", 0.3473], ["Ti", "1a", 0, 0, 0], ["P", "2d", "1/3", "2/3", 0.7985], ["O", "2d", "1/3", "2/3", 0.6163], ["O", "6g", 0.0557, 0.3495, 0.862]], "relaxed_in": "r²SCAN", "starting_structure": "a calculated one, made by putting other elements into a structure from the Materials Project or the Crystallography Open Database and relaxing it with the learned potential PET-OMat"}, "values": {"sites": {"Na": {"Vzz_1e21_V_per_m2": -1.72, "asymmetry": 0.0, "Vzz_axis": "along c (towards a neighbouring O)", "isotope": "23Na", "quadrupole_coupling_size_MHz": 4.34, "highest_NQR_line_MHz": 2.17}, "Ti": {"Vzz_1e21_V_per_m2": -0.39, "asymmetry": 0.0, "isotope": "49Ti", "quadrupole_coupling_size_MHz": 2.31, "highest_NQR_line_MHz": 0.496}, "P": {"Vzz_1e21_V_per_m2": -2.9, "asymmetry": 0.0}, "O1": {"Vzz_1e21_V_per_m2": 7.24, "asymmetry": 0.0, "isotope": "17O", "quadrupole_coupling_size_MHz": 4.48, "highest_NQR_line_MHz": 1.34}, "O2": {"Vzz_1e21_V_per_m2": 8.97, "asymmetry": 0.27, "isotope": "17O", "quadrupole_coupling_size_MHz": 5.55, "highest_NQR_line_MHz": 1.64}}}, "ground_state": {"method": "r²SCAN", "program": "dft", "energy_above_hull_meV_per_atom": 16, "magnetic_order": "none"}, "run_times": {"this_property": ["r²SCAN single point with electric field gradients (13 atoms, 288 k-points): 23 s on 4 vCPUs (Intel Xeon)."]}}